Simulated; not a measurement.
{"formula": "U3Pt4", "space_group": "R-3", "property": "plasma frequency and Fermi velocity", "method": {"name": "r²SCAN", "program": "The DFT code and BoltzTraP2 26.3.1", "known_error": "In our tests on 28 metals, its plasma frequencies missed the measured ones by 13% in the median and were mostly too high, most of all in the magnets Fe and FeSn, at 1.7 and 2.6 times the measured."}, "notes": ["BoltzTraP2 interpolated the bands from 2838 irreducible k-points. The sums over the Fermi surface are at 300 K, without spin–orbit coupling. The plasma frequency is Drude's, unscreened. All electrons are taken to have one mean free path λ, which isn't calculated. Correlations that make electrons heavier are left out.", "In reality an actinide's 5f bands are much changed by spin–orbit coupling and by correlation, which are left out, so these figures are only a rough guide wherever those bands reach the Fermi level.", "These are the figures of the magnetic order that is given, and can change much with that order.", "The remaining notes are on the crystal's structure and ground state.", "A partly filled 5f shell has several states in r²SCAN, and a calculation can end in one that is up to 0.1 eV per atom above the lowest, with another gap and another ranking of the magnetic orders. In our tests, r²SCAN's volumes for metals with moments on uranium ran from 4% too small to 7% too large.", "DFT can miss strong correlation in the 5f bands of uranium, so the real states at the Fermi level may be quite different.", "r²SCAN can give a metal moments that are too large, or that the real one lacks, and can choose the wrong order."], "caution": "The crystal's structure or ground state is in some doubt; see the notes after the results.", "structure": {"cell": {"a": 13.442, "c": 5.692}, "sites": [["U", "18f", 0.0439, 0.2115, 0.2399], ["Pt", "3a", 0, 0, 0], ["Pt", "3b", 0, 0, 0.5], ["Pt", "18f", 0.0542, 0.2735, 0.7225]], "relaxed_in": "r²SCAN", "starting_structure": "a calculated one from the Open Quantum Materials Database"}, "values": {"plasma_frequency_eV": 2.35, "rms_fermi_velocity_1e5_m_per_s": 1.84, "resistivity_times_mean_free_path_1e-16_ohm_m2": 19.9, "lowest_plasma_frequency_eV": 2.05, "highest_plasma_frequency_eV": 2.86, "resistivity_times_mean_free_path_along_best_axis_1e-16_ohm_m2": 14.5, "resistivity_times_mean_free_path_along_worst_axis_1e-16_ohm_m2": 24.6, "spin_polarisation_of_current_percent": -48}, "ground_state": {"method": "r²SCAN", "program": "dft", "energy_above_hull_meV_per_atom": 18, "magnetic_order": "ferromagnetic"}, "notes_on_the_results": {"notes": ["The plasma frequency is 2.05 eV in the ab plane and 2.86 along c, with a root mean square of 2.35.", "The resistivity times λ is 24.6 × 10⁻¹⁶ Ω m² in the ab plane and 14.5 along c, with a harmonic mean of 19.9.", "The mean plasma frequency is 1.20 eV for the majority spin and 2.03 eV for the minority spin, which add in squares. In these sums the two spins have 0.99 and 0.35 states per eV and atom, with root-mean-square velocities of 1.08 and 3.11 × 10⁵ m/s. With one relaxation time, the current's spin polarisation is 48%, in favour of the minority spin.", "The remaining notes are on the crystal's structure and ground state.", "The ground state's moments on uranium are the spins alone, without the orbital moments that spin–orbit coupling brings. The real moments on uranium, and their order, may be quite different, and in many such metals they vanish."]}, "run_times": {"this_property": ["r²SCAN single point with band energies, 26 runs (14 atoms, 320 k-points, spin-polarised): from 42 s (bands at 58 k-points) to 92 s (bands at 284 k-points) on 16 vCPUs, summing to 33 min.", "BoltzTraP2, band interpolation and Boltzmann transport, 5 runs (14 atoms, 26 bands): from 6 s (58 irreducible k-points) to 57 s (2,838 irreducible k-points) on 4 vCPUs (AMD EPYC), summing to 86 s.", "Together these used 8.8 vCPU-hours."]}}